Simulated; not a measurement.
{"formula": "K2Ti2O5", "space_group": "C2/m", "property": "effective masses", "method": {"name": "r²SCAN without spin–orbit coupling or phonons, as the bare bands' conductivity masses, averaged over each edge's carriers at 300 K", "program": "The DFT code and BoltzTraP2 26.3.1", "known_error": "We have no test on bands as narrow as its holes', whose masses depend strongly on the functional, and whose real carriers often hop as small polarons, while in our tests the electrons' masses of 12 semiconductors were 8% off HSE06's."}, "notes": ["A carrier's mass is the harmonic mean over directions.", "The distance to the next band is the least at one k-point, among the states within 0.1 eV of the edge.", "Values are capped at 50 mₑ. A heavier mass is only rough, and the interpolation's noise can make it far too light.", "Coordinates of k are in the reciprocal axes of the conventional cell.", "The remaining notes are on the crystal's structure and ground state.", "In a wide-gap oxide of Ti, V, Nb, Ta, Mo or W, the gap in r²SCAN is typically 0 to 15% below the measured edge of absorption, by our tests."], "values": {"electron_mass_mₑ": 2.9, "electron_masses_by_direction_mₑ": {"along b": 1.5, "along a": 2.5, "normal to the ab plane": "over 50"}, "electron_density_of_states_mass_mₑ": 4.6, "effective_density_of_conduction_states_at_300_K_per_cm3": 2.5e+20, "conduction_bottom_at": "zone-boundary point k = (0, 0, 0.5)", "distance_to_the_next_conduction_band_eV": 1.09, "hole_mass_mₑ": 3.6, "hole_masses_by_direction_mₑ": {"at 22° from the normal to the ab plane": 2.8, "at 5° from [10−1]": 3.8, "along b": 4.7}, "hole_density_of_states_mass_mₑ": 4.1, "effective_density_of_valence_states_at_300_K_per_cm3": 2.1e+20, "valence_top_at": "Γ", "distance_to_the_next_valence_band_eV": 0.15}, "structure": {"cell": {"a": 11.369, "b": 3.782, "c": 6.619, "beta": 99.8}, "sites": [["K", "4i", 0.4042, 0, 0.6511], ["Ti", "4i", 0.1476, 0, 0.9066], ["O", "2a", 0, 0, 0], ["O", "4i", 0.1255, 0, 0.6443], ["O", "4i", 0.3226, 0, 0.014]], "relaxed_in": "r²SCAN", "starting_structure": "a calculated one from the Materials Project"}, "ground_state": {"method": "r²SCAN", "program": "dft", "energy_above_hull_meV_per_atom": 0, "magnetic_order": "none"}, "notes_on_the_results": {"notes": ["Electrons, whose edge lies at the zone-boundary point k = (0, 0, 0.5): 1.53 mₑ along b, 2.55 along a and 280 normal to the ab plane, with a harmonic mean of 2.85. Their density-of-states mass, with all bands and valleys, is 4.61 mₑ. At the edge's own wavevector, the next band lies 1.26 eV higher. Among the states within 0.1 eV of the edge, that vertical distance falls to about 1.09 eV."]}, "run_times": {"this_property": ["r²SCAN single point with band energies, 2 runs (9 atoms, 72 k-points): 6 s (bands at 36 k-points) and 14 s (bands at 121 k-points) on 4 vCPUs (AMD EPYC).", "r²SCAN single point with band energies, 3 runs (9 atoms, 72 k-points): from 6 s (bands at 320 k-points) to 9 s (bands at 294 k-points) on 16 vCPUs (AMD EPYC), summing to 22 s.", "BoltzTraP2, band interpolation and Boltzmann transport (9 atoms, 4 bands, 419 irreducible k-points): 13 s on 4 vCPUs (Intel Xeon).", "Together these used 8.1 vCPU-minutes."]}}